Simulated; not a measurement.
{"formula": "YBi2Cu2O4Se2", "space_group": "I4/mmm", "property": "surface energy and work function", "of": {"face": "(1 0 5)", "termination": "O, with Cu at 0.08 Å, O at 0.17 Å and Se at 0.69 Å beneath it as cut"}, "method": {"name": "r²SCAN on a slab", "program": "dft", "known_error": "In our r²SCAN tests, work functions were 0.2 eV too low on average and up to 0.7 (37 faces of 16 crystals), and five elements' mean surface energies within 21% of measurement; compounds' are untested."}, "notes": ["The surface stress is rough: in our test on one face of a metal, it went from 0.8 to 1.9 N/m with the mesh and the thickness.", "Layers, chains or molecules can stay where the learned potential left them, with forces under the limit, so the outer atoms' moves are unsure.", "The cut breaks 3.3 Bi–O (2.23 Å), 3.3 Cu–Cu (2.73 Å), 3.3 Cu–Se (2.45 Å) and 3.3 Y–O (2.37 Å) bonds per nm², besides 6.6 Bi–Se (3.52 Å) contacts, for the two new faces together.", "The slab is bare and stoichiometric. A learned potential (PET-OMat) chose its cut and starting positions, from which r²SCAN relaxed it. A reconstruction may have been missed, and no other thickness was tried.", "The values leave out spin–orbit coupling."], "values": {"surface_energy_J_per_m2": 0.53, "work_function_eV": 4.93, "tensile_surface_stress_averaged_over_directions_N_per_m": 0.3, "outer_atoms_move_out_from_slab_middle_A": {"O": -0.28}}, "structure": {"cell": {"a": 3.865, "c": 24.869}, "sites": [["Y", "2a", 0, 0, 0], ["Bi", "4e", 0, 0, 0.3998], ["Cu", "4d", 0, 0.5, 0.25], ["O", "8g", 0, 0.5, 0.0555], ["Se", "4e", 0, 0, 0.1896]], "relaxed_in": "r²SCAN", "starting_structure": "a measured one from the Crystallography Open Database", "slab": {"atoms": 44, "thickness_A": 12.2, "surface_cell": {"a": 3.86, "b": 15.86, "gamma": 97.0}}}, "ground_state": {"method": "r²SCAN", "program": "dft", "energy_above_hull_meV_per_atom": 0, "magnetic_order": "none"}, "notes_on_the_results": {"notes": ["The remaining notes are on the crystal's structure and ground state.", "The ground state's Fermi level lies about 0.4 eV below a gap of about 0.5 eV, with 1 hole between them for every 11 atoms."]}, "run_times": {"this_property": ["The learned potential PET-OMat, first guess at the structure, which DFT may not use (11 atoms): 8 s on 4 vCPUs (AMD EPYC).", "The learned potential PET-OMat, screening and relaxations of candidate slabs, 3 runs (at most 112 atoms): from 27 s (1 face) to 8.7 min (14 faces) on 16 vCPUs, summing to 10 min.", "r²SCAN relaxation in a fixed cell, 3 runs (cell with vacuum): from 10 s (11 atoms, 100 k-points, 5 steps) to 87 s (44 atoms, 30 k-points, 6 steps) on 16 vCPUs (AMD EPYC), summing to 2.9 min.", "r²SCAN single point, 5 runs: from 27 s (11 atoms, 1,176 k-points) to 88 s (11 atoms, 1,232 k-points) on 16 vCPUs (AMD EPYC), summing to 4.9 min.", "r²SCAN single point (11 atoms, 196 k-points, cell with vacuum): 36 s on 4 vCPUs (AMD EPYC).", "Together these used 4.8 vCPU-hours.", "These runs were for 3 cuts of its faces together."]}}